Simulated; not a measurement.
{"formula": "TiNb2In2", "space_group": "R-3m", "property": "relaxed structure and formation energy", "method": {"name": "r²SCAN", "program": "dft", "known_error": "On alloys and other crystals with few anions or none in our tests, it missed measured formation enthalpies by 0.05 eV per atom and volumes by 1.5% on average. Its competing phases and elements may have used any of our builds. Put on one zero, their energies agreed within 0.13 meV per atom in nine of ten, but about one magnetic run in fifty ended in another state."}, "notes": ["A learned potential took the relaxation's first steps, and DFT finished it. No distortion of lower symmetry was looked for, except any that an order of spins or orbitals brings, so the crystal may be unstable against one.", "The hull is built from a list of measured and predicted phases of these elements, in the same method. Most of those were relaxed by a learned potential and then loosely by DFT, which in a few left the potential's cell as it was.", "In our tests the cohesive energies of 22 transition metals missed by 0.4 eV per atom on average, and a compound carries its elements' errors in proportion.", "The states at the Fermi level are averaged over about 0.1 eV.", "The formation energy is relative to ω-Ti (lower in r²SCAN than its usual form), bcc Nb and tetragonal In.", "Our list of phases has no other structure of this formula, so none was compared."], "caution": "Some of these results are doubtful; see the notes after them.", "structure": {"cell": {"a": 4.785, "c": 14.479}, "sites": [["Ti", "3a", 0, 0, 0], ["Nb", "6c", 0, 0, 0.1926], ["In", "6c", 0, 0, 0.4014]], "relaxed_in": "r²SCAN", "before_relaxation": {"source": "a calculated one from the Alexandria database", "space_group": "R-3m", "cell": {"a": 4.799, "c": 14.568}, "sites": [["Ti", "3a", 0, 0, 0], ["Nb", "6c", 0, 0, 0.1915], ["In", "6c", 0, 0, 0.4008]]}}, "values": {"formation_energy_eV_per_atom": -0.092, "energy_above_hull_meV_per_atom": 76, "cohesive_energy_eV_per_atom": 4.56, "band_gap_eV": 0.0, "states_at_fermi_level_per_eV_per_atom": 0.5, "unenhanced_sommerfeld_coefficient_mJ_per_K2_per_mol_of_atoms": 1.19, "density_g_per_cm3": 8.04, "volume_Å3_per_atom": 19.14, "magnetic_order": "ferromagnetic", "kind_of_order_is_decided_in_this_method": true, "net_moment_μB_per_formula_unit": 0.52, "dimensions_of_bonding": 3, "is_polar": false, "nearest_neighbours_Å": {"Ti–Nb": 2.79, "In–In": 2.86}, "neighbours": {"Ti": "8 Nb (2 at 2.79 and 6 at 3.43 Å) and 6 In at 2.93 Å", "Nb": "4 Ti (1 at 2.79 and 3 at 3.43 Å), 3 Nb at 2.86 Å and 7 In (3 at 2.96, 1 at 3.02 and 3 at 3.30 Å)", "In": "4 In (1 at 2.86 and 3 at 3.39 Å), 3 Ti at 2.93 Å and 7 Nb (3 at 2.96, 1 at 3.02 and 3 at 3.30 Å)"}, "lowest_mixture_of_other_formulas": [{"formula": "TiNbIn", "space_group": "P6_3/mmc", "share_of_atoms": 0.382, "formation_energy_eV_per_atom": -0.193, "structure_is_by_analogy": true}, {"formula": "Nb3In", "space_group": "P4/mmm", "share_of_atoms": 0.364, "formation_energy_eV_per_atom": -0.085, "structure_is_from": "Alexandria"}, {"formula": "Ti2In5", "space_group": "P4/mbm", "share_of_atoms": 0.255, "formation_energy_eV_per_atom": -0.251, "structure_is_from": "the Materials Project"}], "energy_above_that_mixture_meV_per_atom": 76}, "notes_on_the_results": {"notes": ["DFT often gives a metal weak moments that the real one lacks, so this one's may not be real."]}, "run_times": {"relaxation_and_ground_state": ["The learned potential PET-MAD, first guess at the structure, which DFT may not use (5 atoms): 11 s on 4 vCPUs (AMD EPYC).", "r²SCAN single point, 5 runs (5 atoms): from 6 s (108 k-points, spin-polarised) to 20 s (448 k-points, spin-polarised, light settings) on 4 vCPUs, summing to 60 s.", "r²SCAN single point, 5 runs (spin-polarised): from 9 s (10 atoms, 224 k-points, light settings) to 48 s (20 atoms, 256 k-points) on 16 vCPUs (AMD EPYC), summing to 1.9 min.", "r²SCAN relaxation, 3 runs (spin-polarised): from 10 s (5 atoms, 432 k-points, 6 steps) to 76 s (20 atoms, 256 k-points, 5 steps) on 16 vCPUs (AMD EPYC), summing to 1.9 min.", "r²SCAN single point (10 atoms, 256 k-points, spin-polarised, light settings): 60 s on 4 vCPUs (Intel Xeon).", "r²SCAN single point with band energies (5 atoms, 1,024 k-points, bands at 278 k-points, spin-polarised): 11 s on 16 vCPUs (AMD EPYC).", "Together these used 73 vCPU-minutes."]}}